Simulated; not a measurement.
{"formula": "Mn2Rh3Ga", "space_group": "Cmmm", "property": "Bader charges", "method": {"name": "r²SCAN, with Bader's analysis of the density", "program": "our DFT code", "known_error": "In our tests on over 100 crystals, our DFT code's and VASP's mean charges of an element differed by 0.01 e in the median, and by about 0.3 e at most, in perchlorates, where our DFT code's match a calculation with all the electrons."}, "notes": ["A Bader charge is not an oxidation state: in a salt it's usually smaller, and in an alloy it also counts how the atoms share the space.", "Our own script averages the atoms' charges, and gives any maximum of the density on a bond between two like atoms of a non-metal or metalloid to those atoms.", "Electrons between the atoms, as in an electride, count as an atom's unless the density has a maximum there.", "The remaining notes are on the crystal's structure and ground state.", "r²SCAN can give a metal moments that are too large, or that the real one lacks, and can choose the wrong order.", "r²SCAN's large moments on Mn made several metals' volumes over 5% too large in our tests."], "values": {"mean_charges_e": {"Mn": 0.84, "Rh": -0.75, "Ga": 0.57}, "mean_basin_volumes_Å3": {"Mn": 10.3, "Rh": 17.1, "Ga": 11.1}}, "structure": {"cell": {"a": 4.24, "b": 12.771, "c": 6.127}, "sites": [["Mn", "2a", 0, 0, 0], ["Mn", "2d", 0, 0, 0.5], ["Mn", "4i", 0, 0.3323, 0], ["Rh", "4l", 0, 0.5, 0.2507], ["Rh", "8n", 0, 0.1694, 0.2591], ["Ga", "4j", 0, 0.3393, 0.5]], "relaxed_in": "r²SCAN", "starting_structure": "a calculated one from the Alexandria database"}, "ground_state": {"method": "r²SCAN", "program": "our DFT code", "energy_above_hull_meV_per_atom": 6, "magnetic_order": "antiferromagnetic"}, "run_times": {"this_property": ["Our DFT code, r²SCAN single point with Bader charges (24 atoms, 270 k-points, spin-polarised): 68 s on 16 vCPUs (AMD EPYC)."]}}